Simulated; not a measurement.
{"formula": "ZnAu2F8", "space_group": "P2_1/c", "property": "elastic stiffness", "method": {"name": "r²SCAN, from the stresses under strains of about 1% with the atoms relaxed, at 0 K", "program": "dft", "known_error": "In our tests of r²SCAN on semiconductors and insulators without moments, the bulk modulus was typically 6% from the measured one (167 crystals), and the shear modulus 4%, mostly too high (57)."}, "notes": ["The constants are the independent ones, in Voigt's notation, with x along a and y in the plane of a and b.", "The first three moduli are a polycrystal's, as Hill's means of Reuss's and Voigt's bounds, and they give the sound speeds and the Debye temperature. The hydrostatic bulk modulus is a single crystal's, in the limit of zero pressure. The minimum conductivity is Cahill's estimate of what vibrations alone would carry in the same solid fully disordered, at high temperature, and isn't the crystal's.", "An elastically stable crystal can still have unstable vibrations.", "The values leave out spin–orbit coupling.", "The remaining notes are on the crystal's structure and ground state.", "In our tests on compounds of Rh, Ir, Pd, Pt or Au with oxygen or a halogen, the gap in r²SCAN was typically 30 to 50% narrower than HSE06's, which may itself be too wide."], "caution": "The crystal's structure or ground state is in some doubt; see the notes after the results.", "values": {"bulk_modulus_GPa": 25.6, "shear_modulus_GPa": 15.7, "young_modulus_GPa": 39.1, "poisson_ratio": 0.25, "elastically_stable": true, "elastic_constants_GPa": {"C11": 64.8, "C12": 14.6, "C13": 21.3, "C22": 32.8, "C23": 13.9, "C33": 45.1, "C44": 16.9, "C55": 31.5, "C66": 8.3, "C15": -1.2, "C25": -1.5, "C35": 7.8, "C46": 0.8}, "density_g_per_cm3": 6.58, "hydrostatic_bulk_modulus_GPa": 24.3, "bulk_modulus_bounds_GPa": [24.3, 26.9], "shear_modulus_bounds_GPa": [13.8, 17.5], "universal_anisotropy_index": 1.4, "bulk_over_shear_modulus": 1.63, "young_moduli_along_x_y_z_GPa": [52.0, 27.0, 33.0], "linear_compressibilities_along_x_y_z_per_TPa": [6.21, 22.3, 12.7], "longitudinal_sound_speed_km_per_s": 2.66, "transverse_sound_speed_km_per_s": 1.54, "mean_sound_speed_km_per_s": 1.71, "debye_temperature_K": 212, "minimum_lattice_thermal_conductivity_W_per_m_K": 0.55}, "structure": {"cell": {"a": 5.517, "b": 5.509, "c": 10.777, "beta": 109.73}, "sites": [["Zn", "2a", 0, 0, 0], ["Au", "4e", 0.3673, 0.2057, 0.3367], ["F", "4e", 0.0674, 0.1004, 0.1914], ["F", "4e", 0.1657, 0.2052, 0.4561], ["F", "4e", 0.329, 0.6902, 0.5199], ["F", "4e", 0.4357, 0.7006, 0.2783]], "relaxed_in": "r²SCAN", "starting_structure": "a measured one from the Crystallography Open Database"}, "ground_state": {"method": "r²SCAN", "program": "dft", "energy_above_hull_meV_per_atom": 0, "magnetic_order": "none"}, "notes_on_the_results": {"notes": ["The remaining notes are on the crystal's structure and ground state.", "Learned potentials relaxed some other structures of this formula and put them higher, and DFT didn't calculate them, so one may still be lower."]}, "run_times": {"this_property": ["r²SCAN relaxation in a fixed cell for the elastic constants, 9 runs (22 atoms, 72 k-points): from 18 s (3 steps) to 28 s (5 steps) on 16 vCPUs (AMD EPYC), summing to 3.6 min."]}}